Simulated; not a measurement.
{"material": "amorphous SiO₂/largely crystalline HfO₂ with an oxide layer of 50% Sn and 50% Zr", "family": "dipole layers between amorphous silica and largely crystalline hafnia", "design": {"dopant": "Zr", "codopant": "Sn", "share": 50}, "added_cations_1e14_per_cm2": {"Sn": 3.63, "Zr": 3.63}, "method": "Learned potentials made this structure. NEP89 quenched the two films, and PET-MAD relaxed them, and then, with every mass set to 25 u, melted the middle of the stack at 5000 K, held it at 3200 K for 4.5 ps, cooled it to 1400 K in 9 ps and then to 100 K, and relaxed it. r²SCAN at 500 eV (PAW, Γ point, dipole correction) then relaxed it for up to 12 steps, towards 0.12 eV/Å. Atoms tagged 0 stayed where the potentials put them, and those tagged 2 moved as one body. The undoped stacks' and crystalline oxides' values were calculated beforehand in the DFT code, with the same PAW files. A threshold shift is the vacuum step of a blank, which is the same stack with a layer of HfO₂, less this stack's.", "check_against_measurements": "This method missed its check: for six elements, differences between mean shifts were 0.32 V off, where 0.25 was allowed and predicting no change gives 0.44. That supports a large change's direction, and not its size. The other quantities are unchecked. No measured shift was compared for Sn. No measured shift was compared for Zr.", "limits": "There is no silicon channel, gate metal or fixed charge, and the layer was put at the interface by hand. The potentials have no explicit long-range electrostatics. PET-MAD's energies favour large dipoles more than r²SCAN's do, so it probably exaggerates differences between layers. The slab's free faces can set its gap. The melt's height is fixed by an assumed volume for each oxide, which the added thickness mostly repeats.", "note": "This is one small glass. Its step scatters from glass to glass by 0.6 to 1.2 V, depending on the layer, so only the mean of many is a prediction. A state's shares are as the DFT code divides it among the atoms, and another division would give other shares.", "zero_of_the_shifts": "The blank only adds HfO₂ to HfO₂, which should shift nothing, yet its vacuum step lies 0.26 ± 0.05 V from that of the stack with no layer, for an unknown cause. So the zero of these shifts is unsure by about that much, and those from the blank were mostly more negative than the measured ones. This layer's mean shift is negative from the blank and positive from the stack with no layer, so the calculation doesn't show which way it moves a threshold.", "threshold_shift_of_all_cells_V": {"mean": -0.092, "standard_error": 0.066, "cells": 121, "mean_from_the_stack_with_no_layer": 0.193}, "r2SCAN": {"vacuum_step_hafnia_less_silica_eV": -1.959, "slab_gap_eV": 3.801, "highest_filled_state_shares": {"Si": 0.01, "O": 0.96, "Hf": 0.01, "Zr": 0.01, "Sn": 0.01}, "lowest_empty_state_shares": {"Si": 0.03, "O": 0.57, "Hf": 0.05, "Zr": 0.04, "Sn": 0.3}, "threshold_shift_V": -0.123, "largest_force_left_eV_per_angstrom": 0.117, "dopants": {"Sn": {"effective_coordination_number": 4.57, "oxygen_bond_angstrom": 1.993, "share_of_its_oxygens_on_Si": 0.56, "share_of_its_oxygens_on_Hf": 0.39}, "Zr": {"effective_coordination_number": 5.47, "oxygen_bond_angstrom": 2.102, "share_of_its_oxygens_on_Si": 0.29, "share_of_its_oxygens_on_Hf": 0.62}}, "Si_O_Si_bridges": 41, "oxygens_on_one_Si": 14, "O_O_bonds": 0}, "structure_from_the_learned_potentials": {"cell_angstrom": [10.5, 10.5, 29.0], "elements": "Si Si Si O O Si O Si O O O O O Si O Si O Si O O O Si O O Si O O O O O Si Si Si O Si Si O Si O O O O Si O Si O O O O O Si Si O O O Si Si O O O Si O O Si O O O O O O O O Hf O O O Hf O O O O O O O O O O O Hf Hf O O O O Hf O Hf Hf Hf Hf Hf O O O O Hf O Hf O Hf Hf O O O O Hf O O Hf O Hf Hf Hf O O Hf Hf O Hf Hf O O O O Hf O O O O O O O O O Zr O O Sn Sn O Zr O Zr O O O Sn O Sn O O O O O O O Zr O", "tags": "100000100111101010100010000011111100110000011010001111111110111101101000122212212212222111111221112121211212122211211122211221112212212111221221111111111111111111111111", "positions_angstrom": [[4.425, 6.284, 11.649], [4.351, 6.326, 8.712], [2.448, 8.462, 7.864], [2.838, 4.144, 6.023], [7.627, 9.33, 5.166], [5.653, 1.527, 7.613], [5.166, 0.697, 8.916], [7.677, 0.293, 5.86], [6.146, 0.677, 6.294], [10.494, 5.232, 13.01], [8.468, 6.98, 12.596], [3.81, 6.331, 10.19], [4.089, 7.744, 12.253], [7.079, 5.138, 5.966], [8.041, 10.148, 11.338], [1.261, 4.443, 6.273], [2.37, 4.17, 10.092], [0.442, 7.311, 6.214], [3.412, 10.188, 10.874], [1.574, 8.473, 6.48], [0.241, 3.421, 5.472], [9.214, 2.897, 5.788], [8.226, 4.578, 11.714], [8.537, 1.519, 5.129], [8.112, 7.9, 5.796], [5.745, 7.101, 8.554], [7.882, 7.853, 7.417], [10.353, 6.924, 7.665], [10.368, 3.834, 10.482], [0.182, 10.211, 11.35], [0.099, 7.564, 9.157], [9.37, 10.119, 10.429], [7.667, 6.102, 11.477], [0.52, 6.198, 9.948], [7.291, 6.694, 8.406], [4.309, 4.074, 6.702], [5.636, 3.519, 13.619], [7.156, 10.265, 12.671], [3.362, 9.729, 8.211], [4.557, 2.524, 7.014], [8.149, 4.062, 5.404], [8.451, 0.153, 7.278], [8.473, 1.536, 8.146], [9.498, 8.648, 9.683], [3.669, 0.302, 9.383], [7.405, 5.312, 7.558], [1.438, 8.464, 9.12], [3.285, 7.091, 7.778], [7.002, 2.208, 8.216], [9.685, 7.836, 5.361], [5.069, 8.234, 13.418], [9.749, 4.082, 11.977], [7.937, 6.502, 9.887], [3.695, 5.212, 12.58], [9.976, 2.85, 13.031], [2.719, 1.228, 14.753], [5.08, 2.259, 12.766], [9.189, 0.959, 9.496], [1.918, 2.222, 11.813], [4.376, 4.826, 8.136], [2.921, 2.765, 10.659], [6.048, 6.074, 11.633], [4.432, 2.709, 11.317], [0.917, 4.66, 9.528], [0.984, 4.418, 7.893], [2.838, 1.71, 9.396], [1.911, 0.064, 13.945], [9.368, 2.627, 7.386], [6.136, 1.048, 12.565], [7.318, 6.586, 5.231], [1.026, 5.926, 5.636], [5.529, 4.662, 5.776], [1.244, 9.923, 19.771], [3.774, 6.418, 22.048], [6.262, 1.172, 23.807], [3.774, 9.918, 22.05], [6.613, 2.904, 19.705], [6.304, 6.419, 21.85], [1.057, 6.414, 21.871], [5.199, 4.693, 20.121], [6.261, 4.67, 23.805], [3.462, 1.164, 23.868], [5.271, 6.863, 14.392], [8.701, 8.166, 23.871], [1.016, 4.665, 23.828], [6.261, 8.175, 23.8], [9.031, 2.911, 22.056], [4.987, 5.03, 16.405], [6.54, 9.922, 19.661], [1.302, 6.341, 19.771], [5.173, 8.26, 20.2], [5.313, 6.609, 18.291], [3.538, 0.79, 16.15], [6.303, 9.925, 21.846], [2.313, 6.415, 23.451], [7.765, 5.832, 15.231], [9.203, 8.188, 18.383], [9.161, 4.629, 18.475], [10.149, 1.163, 22.351], [9.204, 1.257, 18.365], [7.554, 9.916, 23.435], [2.379, 8.05, 20.041], [1.058, 9.916, 21.87], [7.751, 4.705, 19.971], [10.386, 4.731, 20.153], [2.313, 2.914, 23.451], [0.089, 6.432, 18.034], [10.146, 4.663, 22.353], [7.723, 8.173, 19.856], [7.554, 6.416, 23.438], [2.313, 9.916, 23.451], [9.03, 9.914, 22.054], [10.38, 8.073, 20.152], [5.153, 1.092, 20.147], [6.306, 2.914, 21.848], [1.339, 2.954, 19.738], [2.425, 1.232, 19.999], [10.4, 9.876, 18.285], [7.554, 2.912, 23.437], [3.461, 8.165, 23.867], [4.892, 4.668, 22.332], [4.044, 4.588, 18.421], [6.643, 6.44, 19.789], [1.058, 2.91, 21.869], [3.777, 2.917, 22.052], [1.469, 6.289, 16.267], [3.783, 8.116, 18.628], [1.66, 2.332, 15.241], [4.891, 8.169, 22.329], [4.894, 1.168, 22.331], [8.071, 10.389, 13.986], [1.017, 8.167, 23.828], [8.7, 4.662, 23.869], [7.686, 1.137, 19.83], [10.147, 8.166, 22.353], [7.901, 6.34, 18.004], [10.435, 1.17, 20.178], [2.718, 9.893, 18.377], [1.018, 1.167, 23.828], [8.704, 1.162, 23.87], [10.381, 5.006, 15.759], [9.031, 6.415, 22.059], [3.46, 4.667, 23.866], [5.226, 2.854, 18.263], [6.387, 6.603, 16.331], [10.47, 2.982, 18.25], [3.556, 7.96, 16.576], [8.167, 9.904, 15.877], [0.695, 3.773, 14.368], [3.835, 1.809, 13.735], [9.399, 6.615, 14.377], [9.021, 8.135, 16.196], [3.803, 1.224, 18.522], [9.078, 1.037, 16.401], [2.44, 4.944, 15.072], [2.748, 2.991, 18.151], [4.549, 9.558, 16.067], [7.881, 9.851, 18.027], [1.886, 0.262, 12.005], [7.984, 3.021, 18.153], [0.705, 7.402, 14.933], [6.401, 8.829, 12.755], [4.365, 9.476, 14.144], [6.407, 8.743, 15.957], [5.148, 9.931, 18.062], [2.671, 6.257, 18.096], [4.434, 4.897, 14.401], [2.486, 4.666, 19.992]]}, "structure_after_r2SCAN": {"cell_angstrom": [10.5, 10.5, 29.0], "elements": "Si Si Si O O Si O Si O O O O O Si O Si O Si O O O Si O O Si O O O O O Si Si Si O Si Si O Si O O O O Si O Si O O O O O Si Si O O O Si Si O O O Si O O Si O O O O O O O O Hf O O O Hf O O O O O O O O O O O Hf Hf O O O O Hf O Hf Hf Hf Hf Hf O O O O Hf O Hf O Hf Hf O O O O Hf O O Hf O Hf Hf Hf O O Hf Hf O Hf Hf O O O O Hf O O O O O O O O O Zr O O Sn Sn O Zr O Zr O O O Sn O Sn O O O O O O O Zr O", "tags": "100000100111101010100010000011111100110000011010001111111110111101101000122212212212222111111221112121211212122211211122211221112212212111221221111111111111111111111111", "positions_angstrom": [[4.339, 6.226, 11.609], [4.351, 6.326, 8.712], [2.448, 8.462, 7.864], [2.838, 4.144, 6.023], [7.627, 9.33, 5.166], [5.653, 1.527, 7.613], [5.154, 0.714, 8.926], [7.677, 0.293, 5.86], [6.146, 0.677, 6.294], [10.439, 5.29, 12.929], [8.353, 7.019, 12.529], [3.738, 6.294, 10.154], [3.928, 7.673, 12.192], [7.079, 5.138, 5.966], [7.867, 10.153, 11.173], [1.261, 4.443, 6.273], [2.305, 4.173, 10.085], [0.442, 7.311, 6.214], [3.345, 10.204, 10.844], [1.574, 8.473, 6.48], [0.241, 3.421, 5.472], [9.214, 2.897, 5.788], [8.163, 4.58, 11.701], [8.537, 1.519, 5.129], [8.112, 7.9, 5.796], [5.745, 7.101, 8.554], [7.882, 7.853, 7.417], [10.353, 6.924, 7.665], [10.294, 3.842, 10.444], [0.008, 10.167, 11.466], [0.089, 7.567, 9.152], [9.284, 10.11, 10.402], [7.586, 6.088, 11.439], [0.476, 6.202, 9.953], [7.291, 6.694, 8.406], [4.309, 4.074, 6.702], [5.76, 3.574, 13.412], [6.984, 10.231, 12.51], [3.362, 9.729, 8.211], [4.557, 2.524, 7.014], [8.149, 4.062, 5.404], [8.451, 0.153, 7.278], [8.473, 1.536, 8.146], [9.482, 8.654, 9.659], [3.648, 0.318, 9.358], [7.405, 5.312, 7.558], [1.434, 8.461, 9.122], [3.285, 7.091, 7.778], [7.002, 2.208, 8.216], [9.685, 7.836, 5.361], [4.941, 8.197, 13.305], [9.696, 4.11, 11.943], [7.924, 6.493, 9.878], [3.63, 5.129, 12.524], [9.946, 2.907, 13.026], [2.651, 1.408, 14.669], [5.04, 2.332, 12.668], [9.218, 0.971, 9.488], [1.848, 2.192, 11.73], [4.376, 4.826, 8.136], [2.851, 2.755, 10.587], [5.964, 6.052, 11.576], [4.363, 2.715, 11.229], [0.864, 4.668, 9.513], [0.984, 4.418, 7.893], [2.79, 1.708, 9.321], [1.962, 0.201, 13.846], [9.368, 2.627, 7.386], [5.92, 0.988, 12.5], [7.318, 6.586, 5.231], [1.026, 5.926, 5.636], [5.529, 4.662, 5.776], [1.119, 9.952, 19.533], [3.654, 6.447, 21.801], [6.142, 1.2, 23.56], [3.654, 9.946, 21.803], [6.524, 2.933, 19.46], [6.184, 6.447, 21.603], [0.937, 6.443, 21.624], [5.094, 4.755, 19.84], [6.141, 4.698, 23.558], [3.342, 1.193, 23.621], [5.147, 6.833, 14.288], [8.581, 8.194, 23.624], [0.896, 4.693, 23.58], [6.141, 8.203, 23.553], [8.911, 2.94, 21.809], [4.936, 5.018, 16.277], [6.424, 9.933, 19.428], [1.225, 6.362, 19.554], [5.049, 8.287, 19.981], [5.307, 6.798, 17.995], [3.498, 0.864, 16.003], [6.183, 9.954, 21.599], [2.193, 6.444, 23.204], [7.7, 5.77, 15.076], [9.105, 8.209, 18.184], [9.074, 4.636, 18.169], [10.029, 1.192, 22.104], [9.084, 1.282, 18.112], [7.434, 9.945, 23.188], [2.276, 8.085, 19.846], [0.938, 9.945, 21.623], [7.646, 4.714, 19.702], [10.272, 4.776, 19.859], [2.193, 2.942, 23.204], [0.111, 6.636, 17.794], [10.026, 4.691, 22.106], [7.618, 8.202, 19.662], [7.434, 6.444, 23.191], [2.193, 9.944, 23.204], [8.91, 9.942, 21.807], [10.268, 8.128, 19.935], [5.04, 1.092, 19.917], [6.186, 2.943, 21.601], [1.218, 2.965, 19.492], [2.305, 1.252, 19.769], [10.285, 9.906, 18.036], [7.434, 2.941, 23.19], [3.341, 8.194, 23.62], [4.772, 4.696, 22.084], [3.93, 4.56, 18.176], [6.556, 6.464, 19.541], [0.938, 2.938, 21.622], [3.657, 2.945, 21.805], [1.515, 6.533, 16.088], [3.671, 8.136, 18.439], [1.535, 2.405, 15.225], [4.771, 8.198, 22.082], [4.774, 1.196, 22.084], [7.936, 10.369, 13.791], [0.897, 8.195, 23.581], [8.58, 4.691, 23.622], [7.57, 1.156, 19.568], [10.027, 8.194, 22.106], [7.882, 6.378, 17.812], [10.313, 1.198, 19.931], [2.595, 9.904, 18.156], [0.898, 1.196, 23.581], [8.584, 1.19, 23.622], [10.299, 5.124, 15.719], [8.911, 6.444, 21.812], [3.34, 4.696, 23.619], [5.132, 2.838, 18.039], [6.356, 6.654, 16.104], [10.371, 2.977, 17.982], [3.193, 8.013, 16.342], [7.997, 9.907, 15.671], [0.614, 3.886, 14.365], [3.775, 2.238, 13.795], [9.322, 6.665, 14.27], [8.809, 8.116, 15.957], [3.699, 1.233, 18.307], [8.909, 1.04, 16.165], [2.357, 5.014, 14.984], [2.644, 3.0, 17.917], [4.344, 9.55, 15.884], [7.752, 9.841, 17.798], [1.769, 0.25, 11.911], [7.881, 3.048, 17.894], [0.617, 7.515, 14.743], [6.247, 8.788, 12.588], [4.243, 9.477, 13.974], [6.226, 8.774, 15.751], [5.011, 9.93, 17.834], [2.675, 6.274, 17.969], [4.387, 4.738, 14.304], [2.364, 4.652, 19.784]]}, "run_times": ["melt and quench of 2 cells with the learned potential PET-MAD, 64 runs (168 atoms): 2,034 to 7,077 s each on 4 vCPUs (AMD EPYC, Intel Xeon).", "r²SCAN relaxation, 127 runs (168 atoms): 129 to 1,223 s each on 16 vCPUs (AMD EPYC, Intel Xeon).", "HSE06 single point, 4 runs (168 atoms): 592 to 696 s each on 16 vCPUs (AMD EPYC, Intel Xeon)."]}